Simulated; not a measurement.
{"formula": "NpCl3", "space_group": "P6_3/m", "property": "band gap", "method": {"name": "HSE06, without phonons or spin–orbit coupling", "program": "dft", "known_error": "We have no test on such magnets, and in our tests on four magnetic dioxides of actinides HSE06 missed the measured gap by 0.3 eV on average."}, "notes": ["Whether the gap is direct is judged in the zone of the magnetic cell, which is twice as large as the crystal's primitive cell and folds its bands.", "Spin–orbit coupling, which is left out, splits a partly filled f shell, and may change this gap markedly.", "The remaining notes are on the crystal's structure and ground state.", "A partly filled 5f shell has several states in r²SCAN, and a calculation can end in one that is up to 0.1 eV per atom above the lowest, with another gap and another ranking of the magnetic orders.", "The ground state's moments on neptunium are the spins alone, without the orbital moments that spin–orbit coupling brings. The real moments on neptunium, and their order, may be quite different, or they may vanish.", "r²SCAN puts the filled 5f levels of neptunium too high and the empty ones too low, so the real gap may be much wider than r²SCAN's, as it was by 1.5 to 2 eV in our tests of three dioxides.", "r²SCAN+rVV10 can choose the wrong magnetic order, or give one to a crystal that really has none."], "caution": "The crystal's structure or ground state is in some doubt; see the notes after the results.", "values": {"band_gap_eV": 3.74, "gap_type": "indirect, but nearly direct", "least_direct_gap_eV": 3.77, "band_gap_with_spin_orbit_eV": null}, "structure": {"cell": {"a": 7.391, "c": 4.268}, "sites": [["Np", "2c", "1/3", "2/3", 0.25], ["Cl", "6h", 0.386, 0.0849, 0.25]], "relaxed_in": "r²SCAN+rVV10", "starting_structure": "a measured one from the Crystallography Open Database"}, "ground_state": {"method": "r²SCAN+rVV10", "program": "dft", "energy_above_hull_meV_per_atom": 0, "band_gap_eV": 1.96, "band_gap_with_spin_orbit_eV": 1.72, "magnetic_order": "antiferromagnetic"}, "notes_on_the_results": {"notes": ["HSE06 with spin–orbit coupling isn't set up here for magnets. The change that the coupling makes in r²SCAN+rVV10 would leave a gap of 3.51 eV, but what it does to this partly filled shell there needn't hold in HSE06.", "The remaining notes are on the crystal's structure and ground state.", "In its magnetic order, a distortion shifts atoms by up to 0.03 Å, which is averaged out in the structure that is given."]}, "run_times": {"this_property": ["HSE06 single point with band energies, 2 runs (16 atoms, 18 k-points, bands at 3 k-points, spin-polarised): 4.1 to 4.2 min each on 16 vCPUs (AMD EPYC).", "PBEsol+U single point, 3 runs (16 atoms, 9 k-points, spin-polarised): 7 to 25 s each on 4 vCPUs (AMD EPYC), summing to 51 s.", "PBEsol+U search for the lowest filling of the orbitals (16 atoms, 9 k-points, spin-polarised, light settings): 53 s on 4 vCPUs (AMD EPYC).", "Together these used 2.3 vCPU-hours."]}}